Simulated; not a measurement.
{"material": "β-Al₀.₅In₀.₅GaO₃/β-Al₁.₅In₀.₅O₃ on β-Al₁.₅In₀.₅O₃(010)", "family": "junctions of β-Ga₂O₃'s alloys", "design": {"substrate": "beta-Al1.5In0.5O3", "face": "010", "first": "beta-Al0.5In0.5GaO3", "second": "beta-Al1.5In0.5O3"}, "junction": "β-Al₀.₅In₀.₅GaO₃/β-Al₁.₅In₀.₅O₃ on β-Al₁.₅In₀.₅O₃(010)", "structure": "β-gallia", "substrate": "β-Al₁.₅In₀.₅O₃", "face": "(010)", "method": {"program": "dft", "version": "0.2.0 for most permittivities and relaxations of superlattices", "settings": "PAW at 520 eV. Each layer is relaxed in r²SCAN as a strained bulk crystal. Its band edges are those of a dielectric-dependent hybrid, which is PBE0 with its share of exact exchange set once to the inverse of the layer's electronic permittivity in r²SCAN. r²SCAN adds the shifts from a finer k-mesh and from spin–orbit coupling. The potentials at the atoms of an r²SCAN superlattice line up the two layers, whose middles are held while the interfaces relax, and the barriers are the mean of its two interfaces'."}, "check_against_measurements": {"summary": "The barrier for electrons was compared with 10 measured junctions of β-(Al,Ga)₂O₃ on β-Ga₂O₃ (Bhuiyan et al., 2020, 2021 and 2023; Wakabayashi et al., 2018), each a valence offset from photoemission plus measured gaps, with up to 52% Al, which was rounded to eighths. Its mean error was 0.07 eV in a value and 0.12 eV in a change between two junctions, but nine of the ten come from one laboratory and are uncertain by 0.15 to 0.2 eV, and four are on (100), which isn't offered here since its calculated value depends by up to 0.2 eV on where the alloy's cell is cut. The barrier for holes, on which the type of alignment rests, failed its check, and the face's effect, alloys with In or more Al, other substrates and the gaps are unchecked.", "properties": {"barrier for electrons": {"bar": "met", "least_change_taken_as_resolved": "0.2 eV"}}, "failed": {"barrier for holes": "an error in a change of 0.133 eV, against a bar of 0.06 and 0.125 for predicting no change"}}, "warnings": "An alloy is one small ordered cell, the interfaces are undoped, and the atoms don't vibrate. Whether a layer could be grown, or would relax its strain, separate or take another structure, is untested.", "definitions": "The barrier for electrons is the second layer's conduction edge less the first's, and that for holes is the first's valence edge less the second's. Of the four methods, the last is the result, and the only one that the check against measurements speaks of. The substrate only sets the lattice in the plane. Strain is positive under tension, against a lattice that in an alloy is interpolated linearly between calculated ones.", "barriers_from_the_first_layer_into_the_second_eV": {"r²SCAN": {"electrons": 0.872, "holes": 0.194}, "HSE06": {"electrons": 0.806, "holes": 0.244}, "dielectric-dependent hybrid": {"electrons": 0.93, "holes": 0.489}, "that hybrid with spin–orbit coupling": {"electrons": 0.93, "holes": 0.489}}, "calculated_alignment": "straddling (type I)", "layers": [{"material": "β-Al₀.₅In₀.₅GaO₃", "is_an_ordered_model_of_an_alloy": true, "strains_along_the_cell_vectors_in_the_plane_percent": [-1.62, -1.78], "principal_strains_in_the_plane_percent": [-1.86, -1.59], "strain_along_the_growth_percent": 1.14, "mean_bonds_A": {"In–O": 2.128, "Al–O": 1.963, "Ga–O in tetrahedra": 1.839}, "electronic_permittivity_r2scan": 3.61, "share_of_exact_exchange": 0.277, "orbitals_of_the_edges_r2scan": {"valence": {"O 2p": 0.985, "Ga 3d": 0.01}, "conduction": {"O 2s": 0.281, "O 2p": 0.092, "In 5s": 0.212, "In 5p": 0.012, "Al 3s": 0.072, "Ga 4s": 0.316, "Ga 4p": 0.01}}, "gap_eV": {"r²SCAN": 2.633, "HSE06": 3.709, "dielectric-dependent hybrid": 4.695, "that hybrid with spin–orbit coupling": 4.697}, "structure_before_relaxing_A": {"symbols": ["O", "O", "O", "O", "O", "O", "O", "O", "O", "O", "O", "O", "In", "In", "Al", "Al", "Ga", "Ga", "Ga", "Ga"], "cell": [[5.772, 0.0, 0.0], [-2.766416, 11.967415, 0.0], [0.0, 0.0, 3.132529]], "positions": [[0.178461, 1.974624, 0.0], [2.771046, 2.070363, 0.0], [0.111262, 5.935838, 0.0], [2.894322, 6.031577, 0.0], [0.234538, 9.897053, 0.0], [2.827123, 9.992792, 0.0], [4.27753, 0.04787, 1.566264], [1.617746, 3.913345, 1.566264], [4.210331, 4.009084, 1.566264], [-1.204747, 7.958331, 1.566264], [1.387838, 8.054071, 1.566264], [-1.271946, 11.919546, 1.566264], [3.019011, 4.068921, 0.0], [-0.013426, 7.898494, 0.0], [1.369781, 1.914786, 1.566264], [1.635803, 10.052629, 1.566264], [4.339763, 1.077067, 0.0], [-1.334178, 10.890348, 0.0], [0.04903, 4.90664, 1.566264], [2.956555, 7.060775, 1.566264]]}, "structure_after_relaxing_A": {"symbols": ["O", "O", "O", "O", "O", "O", "O", "O", "O", "O", "O", "O", "In", "In", "Al", "Al", "Ga", "Ga", "Ga", "Ga"], "cell": [[5.772, 0.0, 0.0], [-2.766416, 11.967415, 0.0], [0.0, 0.0, 3.135384]], "positions": [[0.195777, 1.833269, 0.0], [2.680641, 1.875619, 0.0], [0.129443, 5.813236, 0.0], [2.876141, 6.15418, -0.0], [0.324943, 10.091797, -0.0], [2.809808, 10.134147, -0.0], [4.312555, 0.033883, 1.567692], [1.494807, 3.707451, 1.567692], [4.301376, 3.893248, 1.567692], [-1.295792, 8.074168, 1.567692], [1.510777, 8.259964, 1.567692], [-1.30697, 11.933532, 1.567692], [2.95806, 4.013138, 0.0], [0.047524, 7.954277, -0.0], [1.305527, 1.780002, 1.567692], [1.700057, 10.187413, 1.567692], [4.326986, 1.002387, 0.0], [-1.321402, 10.965029, -0.0], [0.048332, 4.835687, 1.567692], [2.957253, 7.131729, 1.567692]]}}, {"material": "β-Al₁.₅In₀.₅O₃", "is_an_ordered_model_of_an_alloy": true, "strains_along_the_cell_vectors_in_the_plane_percent": [0.0, 0.0], "principal_strains_in_the_plane_percent": [0.0, 0.0], "strain_along_the_growth_percent": 0.56, "mean_bonds_A": {"In–O": 2.139, "Al–O": 1.97, "Al–O in tetrahedra": 1.774}, "electronic_permittivity_r2scan": 3.22, "share_of_exact_exchange": 0.311, "orbitals_of_the_edges_r2scan": {"valence": {"O 2p": 0.969, "Al 3p": 0.02}, "conduction": {"O 2s": 0.283, "O 2p": 0.092, "In 5s": 0.318, "In 5p": 0.02, "Al 3s": 0.278, "Al 3p": 0.008}}, "gap_eV": {"r²SCAN": 3.7, "HSE06": 4.759, "dielectric-dependent hybrid": 6.114, "that hybrid with spin–orbit coupling": 6.116}, "structure_before_relaxing_A": {"symbols": ["O", "O", "O", "O", "O", "O", "O", "O", "O", "O", "O", "O", "In", "In", "Al", "Al", "Al", "Al", "Al", "Al"], "cell": [[5.772, 0.0, 0.0], [-2.766416, 11.967415, 0.0], [0.0, 0.0, 3.035]], "positions": [[0.178461, 1.974624, 0.0], [2.771046, 2.070363, 0.0], [0.111262, 5.935838, 0.0], [2.894322, 6.031577, 0.0], [0.234538, 9.897053, 0.0], [2.827123, 9.992792, 0.0], [4.27753, 0.04787, 1.5175], [1.617746, 3.913345, 1.5175], [4.210331, 4.009084, 1.5175], [-1.204747, 7.958331, 1.5175], [1.387838, 8.054071, 1.5175], [-1.271946, 11.919546, 1.5175], [3.019011, 4.068921, 0.0], [-0.013426, 7.898494, 0.0], [1.369781, 1.914786, 1.5175], [1.635803, 10.052629, 1.5175], [4.339763, 1.077067, 0.0], [-1.334178, 10.890348, 0.0], [0.04903, 4.90664, 1.5175], [2.956555, 7.060775, 1.5175]]}, "structure_after_relaxing_A": {"symbols": ["O", "O", "O", "O", "O", "O", "O", "O", "O", "O", "O", "O", "In", "In", "Al", "Al", "Al", "Al", "Al", "Al"], "cell": [[5.772, 0.0, 0.0], [-2.766416, 11.967415, 0.0], [0.0, 0.0, 3.051883]], "positions": [[0.159606, 1.759618, -0.0], [2.727518, 1.870152, -0.0], [0.150698, 5.735841, -0.0], [2.854886, 6.231575, 0.0], [0.278066, 10.097264, 0.0], [2.845978, 10.207798, 0.0], [4.290903, 0.097648, 1.525941], [1.429973, 3.713612, 1.525941], [4.318929, 3.988899, 1.525941], [-1.313345, 7.978516, 1.525941], [1.575611, 8.253804, 1.525941], [-1.285319, 11.869767, 1.525941], [2.931809, 4.047219, -0.0], [0.073775, 7.920197, 0.0], [1.31005, 1.743768, 1.525941], [1.695534, 10.223647, 1.525941], [4.320123, 1.000741, -0.0], [-1.314539, 10.966674, 0.0], [0.049051, 4.825105, 1.525941], [2.956533, 7.142311, 1.525941]]}}], "superlattice": {"thicknesses_A": {"β-Al₀.₅In₀.₅GaO₃": 11.0, "β-Al₁.₅In₀.₅O₃": 10.7}, "atoms_held": [2, 5, 9, 12, 16, 19, 22, 25, 29, 32, 36, 39, 44, 47, 50, 53, 58, 61, 64, 67, 71, 74, 78, 81, 85, 88, 93, 96, 100, 103, 107, 110, 113, 116, 121, 124, 127, 130, 135, 138], "structure_before_relaxing_A": {"symbols": ["O", "O", "O", "O", "O", "O", "O", "O", "O", "O", "O", "O", "O", "O", "O", "O", "O", "O", "O", "O", "O", "O", "O", "O", "O", "O", "O", "O", "O", "O", "O", "O", "O", "O", "O", "O", "O", "O", "O", "O", "O", "O", "In", "In", "In", "In", "In", "In", "In", "Al", "Al", "Al", "Al", "Al", "Al", "Al", "Ga", "Ga", "Ga", "Ga", "Ga", "Ga", "Ga", "Ga", "Ga", "Ga", "Ga", "Ga", "Ga", "Ga", "O", "O", "O", "O", "O", "O", "O", "O", "O", "O", "O", "O", "O", "O", "O", "O", "O", "O", "O", "O", "O", "O", "O", "O", "O", "O", "O", "O", "O", "O", "O", "O", "O", "O", "O", "O", "O", "O", "O", "O", "O", "O", "In", "In", "In", "In", "In", "In", "In", "Al", "Al", "Al", "Al", "Al", "Al", "Al", "Al", "Al", "Al", "Al", "Al", "Al", "Al", "Al", "Al", "Al", "Al", "Al", "Al", "Al"], "cell": [[5.772, 0.0, 0.0], [-2.766416, 11.967415, 0.0], [0.0, 0.0, 21.655434]], "positions": [[0.195777, 1.833269, 0.0], [0.195777, 1.833269, 3.135384], [0.195777, 1.833269, 6.270768], [0.195777, 1.833269, 9.406152], [2.680641, 1.875619, 3.135384], [2.680641, 1.875619, 6.270768], [2.680641, 1.875619, 9.406152], [0.129443, 5.813236, 0.0], [0.129443, 5.813236, 3.135384], [0.129443, 5.813236, 6.270768], [0.129443, 5.813236, 9.406152], [2.876141, 6.15418, 3.135384], [2.876141, 6.15418, 6.270768], [2.876141, 6.15418, 9.406152], [0.324943, 10.091797, 0.0], [0.324943, 10.091797, 3.135384], [0.324943, 10.091797, 6.270768], [0.324943, 10.091797, 9.406152], [2.809808, 10.134147, 3.135384], [2.809808, 10.134147, 6.270768], [2.809808, 10.134147, 9.406152], [4.312555, 0.033883, 1.567692], [4.312555, 0.033883, 4.703076], [4.312555, 0.033883, 7.83846], [1.494807, 3.707451, 1.567692], [1.494807, 3.707451, 4.703076], [1.494807, 3.707451, 7.83846], [1.494807, 3.707451, 10.973844], [4.301376, 3.893248, 1.567692], [4.301376, 3.893248, 4.703076], [4.301376, 3.893248, 7.83846], [-1.295792, 8.074168, 1.567692], [-1.295792, 8.074168, 4.703076], [-1.295792, 8.074168, 7.83846], [-1.295792, 8.074168, 10.973844], [1.510777, 8.259964, 1.567692], [1.510777, 8.259964, 4.703076], [1.510777, 8.259964, 7.83846], [-1.30697, 11.933532, 1.567692], [-1.30697, 11.933532, 4.703076], [-1.30697, 11.933532, 7.83846], [-1.30697, 11.933532, 10.973844], [2.95806, 4.013138, 0.0], [2.95806, 4.013138, 3.135384], [2.95806, 4.013138, 6.270768], [2.95806, 4.013138, 9.406152], [0.047524, 7.954277, 3.135384], [0.047524, 7.954277, 6.270768], [0.047524, 7.954277, 9.406152], [1.305527, 1.780002, 1.567692], [1.305527, 1.780002, 4.703076], [1.305527, 1.780002, 7.83846], [1.700057, 10.187413, 1.567692], [1.700057, 10.187413, 4.703076], [1.700057, 10.187413, 7.83846], [1.700057, 10.187413, 10.973844], [4.326986, 1.002387, 0.0], [4.326986, 1.002387, 3.135384], [4.326986, 1.002387, 6.270768], [4.326986, 1.002387, 9.406152], [-1.321402, 10.965029, 3.135384], [-1.321402, 10.965029, 6.270768], [-1.321402, 10.965029, 9.406152], [0.048332, 4.835687, 1.567692], [0.048332, 4.835687, 4.703076], [0.048332, 4.835687, 7.83846], [2.957253, 7.131729, 1.567692], [2.957253, 7.131729, 4.703076], [2.957253, 7.131729, 7.83846], [2.957253, 7.131729, 10.973844], [0.159606, 1.759618, 12.499786], [0.159606, 1.759618, 15.551669], [0.159606, 1.759618, 18.603552], [2.727518, 1.870152, 12.499786], [2.727518, 1.870152, 15.551669], [2.727518, 1.870152, 18.603552], [2.727518, 1.870152, 0.0], [0.150698, 5.735841, 12.499786], [0.150698, 5.735841, 15.551669], [0.150698, 5.735841, 18.603552], [2.854886, 6.231575, 12.499786], [2.854886, 6.231575, 15.551669], [2.854886, 6.231575, 18.603552], [2.854886, 6.231575, 0.0], [0.278066, 10.097264, 12.499786], [0.278066, 10.097264, 15.551669], [0.278066, 10.097264, 18.603552], [2.845978, 10.207798, 12.499786], [2.845978, 10.207798, 15.551669], [2.845978, 10.207798, 18.603552], [2.845978, 10.207798, 0.0], [4.290903, 0.097648, 10.973844], [4.290903, 0.097648, 14.025727], [4.290903, 0.097648, 17.07761], [4.290903, 0.097648, 20.129493], [1.429973, 3.713612, 14.025727], [1.429973, 3.713612, 17.07761], [1.429973, 3.713612, 20.129493], [4.318929, 3.988899, 10.973844], [4.318929, 3.988899, 14.025727], [4.318929, 3.988899, 17.07761], [4.318929, 3.988899, 20.129493], [-1.313345, 7.978516, 14.025727], [-1.313345, 7.978516, 17.07761], [-1.313345, 7.978516, 20.129493], [1.575611, 8.253804, 10.973844], [1.575611, 8.253804, 14.025727], [1.575611, 8.253804, 17.07761], [1.575611, 8.253804, 20.129493], [-1.285319, 11.869767, 14.025727], [-1.285319, 11.869767, 17.07761], [-1.285319, 11.869767, 20.129493], [2.931809, 4.047219, 12.499786], [2.931809, 4.047219, 15.551669], [2.931809, 4.047219, 18.603552], [0.073775, 7.920197, 12.499786], [0.073775, 7.920197, 15.551669], [0.073775, 7.920197, 18.603552], [0.073775, 7.920197, 0.0], [1.31005, 1.743768, 10.973844], [1.31005, 1.743768, 14.025727], [1.31005, 1.743768, 17.07761], [1.31005, 1.743768, 20.129493], [1.695534, 10.223647, 14.025727], [1.695534, 10.223647, 17.07761], [1.695534, 10.223647, 20.129493], [4.320123, 1.000741, 12.499786], [4.320123, 1.000741, 15.551669], [4.320123, 1.000741, 18.603552], [-1.314539, 10.966674, 12.499786], [-1.314539, 10.966674, 15.551669], [-1.314539, 10.966674, 18.603552], [-1.314539, 10.966674, 0.0], [0.049051, 4.825105, 10.973844], [0.049051, 4.825105, 14.025727], [0.049051, 4.825105, 17.07761], [0.049051, 4.825105, 20.129493], [2.956533, 7.142311, 14.025727], [2.956533, 7.142311, 17.07761], [2.956533, 7.142311, 20.129493]]}, "structure_after_relaxing_A": {"symbols": ["O", "O", "O", "O", "O", "O", "O", "O", "O", "O", "O", "O", "O", "O", "O", "O", "O", "O", "O", "O", "O", "O", "O", "O", "O", "O", "O", "O", "O", "O", "O", "O", "O", "O", "O", "O", "O", "O", "O", "O", "O", "O", "In", "In", "In", "In", "In", "In", "In", "Al", "Al", "Al", "Al", "Al", "Al", "Al", "Ga", "Ga", "Ga", "Ga", "Ga", "Ga", "Ga", "Ga", "Ga", "Ga", "Ga", "Ga", "Ga", "Ga", "O", "O", "O", "O", "O", "O", "O", "O", "O", "O", "O", "O", "O", "O", "O", "O", "O", "O", "O", "O", "O", "O", "O", "O", "O", "O", "O", "O", "O", "O", "O", "O", "O", "O", "O", "O", "O", "O", "O", "O", "O", "O", "In", "In", "In", "In", "In", "In", "In", "Al", "Al", "Al", "Al", "Al", "Al", "Al", "Al", "Al", "Al", "Al", "Al", "Al", "Al", "Al", "Al", "Al", "Al", "Al", "Al", "Al"], "cell": [[5.772, 0.0, 0.0], [-2.766416, 11.967415, 0.0], [0.0, 0.0, 21.655434]], "positions": [[0.195169, 1.820564, 0.026026], [0.200677, 1.819927, 3.134874], [0.195777, 1.833269, 6.270768], [0.197024, 1.812408, 9.400136], [2.677879, 1.872383, 3.130661], [2.680641, 1.875619, 6.270768], [2.679293, 1.875363, 9.413228], [0.137903, 5.783405, -0.039151], [0.127667, 5.814677, 3.132878], [0.129443, 5.813236, 6.270768], [0.136813, 5.77478, 9.465314], [2.868433, 6.158496, 3.130797], [2.876141, 6.15418, 6.270768], [2.866219, 6.153094, 9.396405], [0.272658, 10.108404, 0.010547], [0.327127, 10.094124, 3.142553], [0.324943, 10.091797, 6.270768], [0.329708, 10.090995, 9.397315], [2.814294, 10.142305, 3.138198], [2.809808, 10.134147, 6.270768], [2.806985, 10.156072, 9.398455], [4.299522, 0.037699, 1.577504], [4.312555, 0.033883, 4.703076], [4.30671, 0.036657, 7.837141], [1.488321, 3.7104, 1.579595], [1.494807, 3.707451, 4.703076], [1.491372, 3.707659, 7.836736], [1.44473, 3.723029, 10.954691], [4.292543, 3.913103, 1.571329], [4.301376, 3.893248, 4.703076], [4.302348, 3.902626, 7.837042], [-1.29171, 8.059062, 1.576721], [-1.295792, 8.074168, 4.703076], [-1.286044, 8.061738, 7.843316], [-1.28887, 8.066748, 10.947152], [1.51662, 8.271782, 1.56849], [1.510777, 8.259964, 4.703076], [1.516534, 8.259496, 7.833101], [-1.300037, 11.904599, 1.523806], [-1.30697, 11.933532, 4.703076], [-1.302075, 11.933619, 7.838281], [-1.29483, 11.900643, 11.002963], [2.938563, 4.041816, 0.014083], [2.953753, 4.01692, 3.138958], [2.95806, 4.013138, 6.270768], [2.953841, 4.011784, 9.403795], [0.051643, 7.95651, 3.139757], [0.047524, 7.954277, 6.270768], [0.068127, 7.934149, 9.398164], [1.312682, 1.765581, 1.574437], [1.305527, 1.780002, 4.703076], [1.301342, 1.778557, 7.833072], [1.709342, 10.195998, 1.573117], [1.700057, 10.187413, 4.703076], [1.696511, 10.191108, 7.836227], [1.699243, 10.206377, 10.960772], [4.321284, 1.007476, 0.014429], [4.326141, 1.003744, 3.141115], [4.326986, 1.002387, 6.270768], [4.323605, 0.992145, 9.410441], [-1.31641, 10.974453, 3.124371], [-1.321402, 10.965029, 6.270768], [-1.315144, 10.966045, 9.409457], [0.045862, 4.845303, 1.555819], [0.048332, 4.835687, 4.703076], [0.049655, 4.847091, 7.857838], [2.954889, 7.128869, 1.557287], [2.957253, 7.131729, 4.703076], [2.961839, 7.130799, 7.834902], [2.9657, 7.123926, 10.966733], [0.155165, 1.780372, 12.491409], [0.159606, 1.759618, 15.551669], [0.16155, 1.767482, 18.606865], [2.732877, 1.871108, 12.489953], [2.727518, 1.870152, 15.551669], [2.729486, 1.873387, 18.610935], [2.67708, 1.889528, 0.012275], [0.138448, 5.734664, 12.491558], [0.150698, 5.735841, 15.551669], [0.144315, 5.740554, 18.59873], [2.857878, 6.188321, 12.556834], [2.854886, 6.231575, 15.551669], [2.854339, 6.233093, 18.601151], [2.862263, 6.197096, -0.038894], [0.276773, 10.095728, 12.506294], [0.278066, 10.097264, 15.551669], [0.274202, 10.092147, 18.599922], [2.849562, 10.187708, 12.493989], [2.845978, 10.207798, 15.551669], [2.850667, 10.194278, 18.603423], [2.847066, 10.195564, 0.026799], [4.3014, 0.062568, 11.003398], [4.295506, 0.097927, 14.025218], [4.290903, 0.097648, 17.07761], [4.295411, 0.065139, 20.086887], [1.435184, 3.712776, 14.020212], [1.429973, 3.713612, 17.07761], [1.435869, 3.726565, 20.13093], [4.326342, 3.98164, 10.947001], [4.327388, 3.97485, 14.02979], [4.318929, 3.988899, 17.07761], [4.325244, 3.97542, 20.138145], [-1.313606, 7.984639, 14.023586], [-1.313345, 7.978516, 17.07761], [-1.324003, 7.997094, 20.133399], [1.527807, 8.269571, 10.954776], [1.572987, 8.252725, 14.02296], [1.575611, 8.253804, 17.07761], [1.569537, 8.256138, 20.142088], [-1.290701, 11.872547, 14.024216], [-1.285319, 11.869767, 17.07761], [-1.297552, 11.874002, 20.138285], [2.950926, 4.027887, 12.490673], [2.931809, 4.047219, 15.551669], [2.936235, 4.049938, 18.608719], [0.069187, 7.918348, 12.496754], [0.073775, 7.920197, 15.551669], [0.068868, 7.92388, 18.607936], [0.052776, 7.948941, 0.014175], [1.307497, 1.762341, 10.960062], [1.305569, 1.747583, 14.022955], [1.31005, 1.743768, 17.07761], [1.315361, 1.753006, 20.133541], [1.69298, 10.221921, 14.019742], [1.695534, 10.223647, 17.07761], [1.702654, 10.208662, 20.137761], [4.324405, 1.00254, 12.502657], [4.320123, 1.000741, 15.551669], [4.322915, 1.007928, 18.594494], [-1.315784, 10.957923, 12.503227], [-1.314539, 10.966674, 15.551669], [-1.315401, 10.96613, 18.608195], [-1.318575, 10.972758, 0.013604], [0.056512, 4.819973, 10.966914], [0.052334, 4.822945, 14.0233], [0.049051, 4.825105, 17.07761], [0.048534, 4.825766, 20.120206], [2.956991, 7.149719, 14.041907], [2.956533, 7.142311, 17.07761], [2.952594, 7.149657, 20.119638]]}}, "run_times": ["r²SCAN relaxation of a strained layer in the DFT code, 2 runs (20 atoms): 26 to 44 s each on 16 vCPUs (AMD EPYC, Intel Xeon).", "r²SCAN bands and permittivity of a strained layer in the DFT code, 2 runs (20 atoms): 82 to 83 s each on 16 vCPUs (AMD EPYC, Intel Xeon).", "r²SCAN, HSE06, dielectric-dependent hybrid and spin–orbit levels of a strained layer in the DFT code, 2 runs (20 atoms): 43 to 123 s each on 16 vCPUs (AMD EPYC, Intel Xeon).", "r²SCAN relaxation of the superlattice (140 atoms): 125 s on 16 vCPUs (Intel Xeon)."]}